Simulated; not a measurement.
{"formula": "ScMgAu6", "space_group": "C2/m", "property": "relaxed structure and formation energy", "method": {"name": "r²SCAN", "program": "our DFT code", "known_error": "On alloys and other crystals with few anions or none in our tests, it missed measured formation enthalpies by 0.05 eV per atom and volumes by 1.5% on average. Its competing phases and elements may have used any of our builds. Put on one zero, their energies agreed within 0.13 meV per atom in nine of ten, but about one magnetic run in fifty ended in another state."}, "notes": ["A learned potential took the relaxation's first steps, and DFT finished it. No distortion of lower symmetry was looked for, except any that an order of spins or orbitals brings, so the crystal may be unstable against one.", "The values with spin–orbit coupling rest on a further run, with no atom moved. All the others leave it out. In our tests on six compounds, our DFT code and VASP differed by 0.01 eV per atom on average in the coupling's effect on the formation energy.", "The hull is built from a list of measured and predicted phases of these elements, in the same method. Most of those were relaxed by a learned potential and then loosely by DFT, which in a few left the potential's cell as it was.", "In our tests the cohesive energies of 22 transition metals missed by 0.4 eV per atom on average, and a compound carries its elements' errors in proportion.", "The states at the Fermi level are averaged over about 0.1 eV.", "A label such as Au1 counts that element's sites, in the structure's order.", "The formation energy is relative to hcp Sc (ferromagnetic in r²SCAN, unlike the real metal; the moments lower that metal by about 40 meV per Sc atom), hcp Mg and fcc Au.", "Our list of phases has no other structure of this formula, so none was compared."], "structure": {"cell": {"a": 9.19, "b": 4.138, "c": 8.312, "beta": 116.81}, "sites": [["Sc", "2a", 0, 0, 0], ["Mg", "2c", 0, 0, 0.5], ["Au", "4i", 0.2487, 0, 0.3752], ["Au", "4i", 0.2515, 0, 0.8754], ["Au", "4i", 0.4999, 0, 0.748]], "relaxed_in": "r²SCAN", "before_relaxation": {"source": "a calculated one from the Alexandria database", "space_group": "C2/m", "cell": {"a": 9.301, "b": 4.145, "c": 8.438, "beta": 116.99}, "sites": [["Sc", "2a", 0, 0, 0], ["Mg", "2c", 0, 0, 0.5], ["Au", "4i", 0.2515, 0, 0.3752], ["Au", "4i", 0.2514, 0, 0.8763], ["Au", "4i", 0.4981, 0, 0.748]]}}, "values": {"formation_energy_eV_per_atom": -0.525, "energy_above_hull_meV_per_atom": 25, "cohesive_energy_eV_per_atom": 3.81, "band_gap_eV": 0.0, "states_at_fermi_level_per_eV_per_atom": 0.38, "unenhanced_sommerfeld_coefficient_mJ_per_K2_per_mol_of_atoms": 0.89, "density_g_per_cm3": 14.73, "volume_Å3_per_atom": 17.63, "magnetic_order": "none", "formation_energy_with_spin_orbit_eV_per_atom": -0.538, "band_gap_with_spin_orbit_eV": 0.0, "states_at_fermi_level_with_spin_orbit_per_eV_per_atom": 0.39, "dimensions_of_bonding": 3, "is_polar": false, "nearest_neighbours_Å": {"Au–Au": 2.9, "Mg–Au": 2.9, "Sc–Au": 2.9}, "neighbours": {"Sc": "12 Au at 2.90 to 2.94 Å [cuboctahedron]", "Mg": "12 Au (2 at 2.90, 8 at 2.92 and 2 at 2.93 Å) [cuboctahedron]", "Au1": "3 Mg (1 at 2.90 and 2 at 2.92 Å), 8 Au at 2.90 to 2.94 Å and 1 Sc at 2.92 Å [cuboctahedron]", "Au2": "3 Sc (2 at 2.90 and 1 at 2.93 Å), 8 Au (3 at 2.92, 1 at 2.93 and 4 at 2.94 Å) and 1 Mg at 2.93 Å [cuboctahedron]", "Au3": "8 Au at 2.90 to 2.93 Å, 2 Mg at 2.92 Å and 2 Sc at 2.94 Å [cuboctahedron]"}, "lowest_mixture_of_other_formulas": [{"formula": "MgAu3", "space_group": "Cmcm", "share_of_atoms": 0.5, "formation_energy_eV_per_atom": -0.408, "structure_is_from": "the Materials Project"}, {"formula": "ScAu4", "space_group": "I4/m", "share_of_atoms": 0.312, "formation_energy_eV_per_atom": -0.582, "structure_is_from": "the Materials Project"}, {"formula": "ScAu2", "space_group": "I4/mmm", "share_of_atoms": 0.188, "formation_energy_eV_per_atom": -0.874, "structure_is_from": "the Materials Project"}], "energy_above_that_mixture_meV_per_atom": 25}, "notes_on_the_results": {"notes": ["No lower state came from starting with parallel or opposed spins."]}, "run_times": {"relaxation_and_ground_state": ["The learned potential PET-MAD, first guess at the structure, which DFT may not use (8 atoms): 14 s on 4 vCPUs (AMD EPYC).", "Our DFT code, r²SCAN single point, 7 runs (8 atoms): from 9 s (240 k-points, light settings) to 22 s (240 k-points, spin-polarised, light settings) on 4 vCPUs (AMD EPYC), summing to 1.7 min.", "Our DFT code, r²SCAN single point, 5 runs: from 11 s (8 atoms, 576 k-points) to 16 s (16 atoms, 120 k-points, spin-polarised, light settings) on 16 vCPUs (AMD EPYC), summing to 72 s.", "Our DFT code, r²SCAN relaxation, 2 runs (8 atoms): 10 s (288 k-points, 6 steps) and 21 s (576 k-points, 5 steps) on 16 vCPUs (AMD EPYC).", "Our DFT code, r²SCAN single point with band energies (8 atoms, 375 k-points, bands at 432 k-points): 13 s on 16 vCPUs (AMD EPYC).", "Our DFT code, r²SCAN single point with density of states (8 atoms, 192 k-points, 1,536-point k-mesh for the density of states): 15 s on 16 vCPUs (AMD EPYC).", "Our DFT code, r²SCAN+SOC single point with density of states (8 atoms, 192 k-points, 1,536-point k-mesh for the density of states): 33 s on 16 vCPUs (AMD EPYC).", "Together these used 51 vCPU-minutes."]}}